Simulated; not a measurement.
{"formula": "PbO", "space_group": "Pbcm", "property": "electronic permittivity and Born charges", "method": {"name": "HSE06 perturbation theory, with the ions held, on the structure from r²SCAN+rVV10", "program": "dft", "known_error": "In our tests of HSE06 on 19 crystals without moments, the electronic permittivity was typically 2% from the measured one, and at worst 35% too low."}, "notes": ["The indices and the reflectance, at normal incidence, hold well below the gap and above the vibrations, and the polarisability is by Clausius and Mossotti's relation. A single permittivity is a mean over directions, and the single index and the reflectance follow from the mean electronic permittivity. The principal indices are listed lowest first, and the birefringence is their spread.", "Tensors have x along a and y in the plane of a and b, and a Born tensor is that of the atom at its site's listed position, with a row for each direction of the field.", "The structure's stability wasn't tested in HSE06.", "The values leave out spin–orbit coupling.", "The remaining notes are on the crystal's structure and ground state.", "The gap in r²SCAN+rVV10 is typically 20 to 30% too narrow, by our tests.", "With spin–orbit coupling a gap in r²SCAN+rVV10 is usually too narrow, so it needn't be nearer the real one than the gap without."], "values": {"electronic_permittivity": 5.91, "refractive_index": 2.43, "principal_refractive_indices": [2.366, 2.416, 2.508], "birefringence": 0.142, "reflectance_below_the_gap": 0.174, "electronic_polarisability_Å3_per_formula_unit": 5.69, "electronic_permittivity_tensor": [[5.6, 0, 0], [0, 5.84, 0], [0, 0, 6.29]], "born_charges_e": [{"site": "Pb", "mean": 2.96, "tensor": [[2.51, -0.25, 0], [0.13, 2.85, 0], [0, 0, 3.5]]}, {"site": "O", "mean": -2.96, "tensor": [[-2.51, 0.53, 0], [1.01, -2.85, 0], [0, 0, -3.5]]}]}, "measured": ["The measured refractive index is 2.61, the mean of three principal indices, in visible light (quoted on the web site webmineral.com).", "An index that is measured with visible or near-infrared light lies above its long-wavelength limit, and the more so the nearer the light is to the gap.", "Measured: refractive index 2.61 (massicot, at 589 nm).", "Measured: refractive index 2.51 (massicot, at 589 nm).", "Measured: size of the birefringence 0.2 (massicot, at 671 nm, greatest minus least index, Li light).", "Measured: size of the birefringence 0.2 (massicot)."], "structure": {"cell": {"a": 5.93, "b": 5.508, "c": 4.706}, "sites": [["Pb", "4d", 0.2298, 0.0109, 0.25], ["O", "4d", 0.133, 0.407, 0.25]], "relaxed_in": "r²SCAN+rVV10", "starting_structure": "a measured one from the Crystallography Open Database"}, "ground_state": {"method": "r²SCAN+rVV10", "program": "dft", "energy_above_hull_meV_per_atom": 0, "magnetic_order": "none"}, "notes_on_the_results": {"notes": ["Light that passes straight through the layers has indices of 2.416 and 2.508, which differ by 0.092."]}, "run_times": {"this_property": ["HSE06 single point (8 atoms, 36 k-points): 14 s on 16 vCPUs (AMD EPYC).", "HSE06 DFPT permittivity and Born charges with their ground state (8 atoms, 36 k-points, 96-point k-mesh for the field's response in a reduced basis, 18-point k-mesh for the exact exchange in that response): 24 min on 16 vCPUs (AMD EPYC).", "Together these used 6.5 vCPU-hours."]}}